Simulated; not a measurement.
{"material": "amorphous Al₃O₃N", "defect": "Cl in place of O", "method": "These results are calculated by density functional theory, in the hybrid HSE06 unless a key names another functional. The film is modelled by 6 periodic cells, with no surface, which were chosen from 12 for a low energy and a wide gap. First the learned potential PET-MAD-S 1.6 quenched them from the melt at about 60 K/ps, with springs to keep hot anions from pairing. r²SCAN then aged each by keeping whichever of over 100 local disturbances lowered it, and r²SCAN+rVV10 relaxed it to zero stress. Plain r²SCAN then relaxed its atoms once more. Each site is a random O atom of a cell. The film only relaxes about the defect, and isn't melted or annealed with it, so an impurity that was there during growth may be bonded otherwise. Our plane-wave PAW DFT code relaxed each charge at fixed volume and spin, first in r²SCAN (500 eV) from distorted starts and from the neighbouring charges' structures, and then in HSE06 (450 eV) from the best of those, at the k-point (¼, ¼, ¼), with Γ too for the band edges. Spin–orbit coupling and zero-point motion are left out. Charged cells have Kumagai and Oba's correction, and vertical levels that of Gake et al., both in our own code, with the film's dielectric constants from perturbation theory in r²SCAN, at Γ in one to three of its cells.", "known_error": "In our tests, mostly on vacancies, H and main-group guests in oxides and nitrides, a site's thermodynamic level in HSE06 moved by 0.05 eV in VASP at the same structures (root mean square), by 0.2 in a cell four times as large, and by 0.2 with 60% more starts, which moved a mean of six sites by 0.1. Most hardly moved, and a few by 1 eV or more. Those starts moved HSE06's vertical levels by 0.4 eV, and formation energies in both HSE06 and r²SCAN by 0.2, apart from two sites in Si₃N₄. Where we compared them, HSE06's gaps of such cells lay from about 1.5 eV under measured ones (SiO₂ and AlN) to about 1 over (Nb₂O₅), so whether a level near an edge is in a real film's gap isn't settled.", "check_against_measurements": "We found no measured level of an identified defect in an amorphous nitride. In HSE06, eleven vertical levels in amorphous oxides were 0.9 eV from measured absorption, photoemission and detrapping energies (root mean square), which misses our bar of 0.6, though an absorption also has the attraction that these leave out. The error in a change was 1.2 eV, against 2.1 for predicting none. HSE06's thermodynamic levels in two silicate glasses failed against redox potentials in melts: under 80% of pairs were in order, and changes were worse than predicting none. A melt compensates each charge and these cells don't, and the errors follow the defect's charge, by about 1 eV for each unit.", "warnings": [], "definitions": "A level is the Fermi level at which two relaxed charges are equal in energy, whatever barrier lies between them. A vertical level keeps the atoms of its first charge, and has no attraction between electron and hole. Each method's edges are its own highest filled and lowest empty levels of the same cell with nothing added. They can be tail states, and they and the film's own traps can lie on the miscoordinated atoms that a fast quench leaves. U is the level at which a charge gains an electron less that at which it loses one. It is given only at sites where every carrier is on or beside the defect, so its mean needn't be the difference of the mean levels. A carrier counts as spread if under about half of it lies in a sphere of 15 atoms' volume. So small a cell can't hold a shallow, hydrogen-like state. A state with no unpaired electron is spin-restricted. Each method has its own state of each charge, which is the lowest that it found, except that one with a spread carrier has to be 0.7 eV lower to count, and one with a carrier trapped elsewhere 0.5 eV. Charges that weren't tried can be lower, as the film itself can trap further carriers. A bond is any contact within 0.45 Å of the covalent radii's sum that no third atom bridges at over 80°. Formation energies have the Fermi level at the method's own valence edge, and exchange atoms with Cl₂ molecules and O₂ molecules. They leave out what the glass itself gained, where undoing the defect shows a gain.", "charges_tried": ["+1", "0", "−1"], "sites": 6, "levels": [{"charges": "+1/0", "above_valence_edge_in_hse06_ev": {"mean": 4.39, "standard_deviation": 0.39, "sites": 6}, "below_conduction_edge_in_hse06_ev": {"mean": 0.18, "standard_deviation": 0.29, "sites": 6}, "above_valence_edge_by_site_in_hse06_ev": [3.95, 4.78, 4.68, 4.69, 4.35, 3.9], "above_valence_edge_where_all_carriers_are_on_or_beside_the_defect_in_hse06_ev": {"mean": 3.95, "sites": 1}, "above_valence_edge_in_r2scan_ev": {"mean": 3.66, "standard_deviation": 0.37, "sites": 6}, "notes_on_hse06": ["At 5 of the 6 sites a carrier lies mainly on the film's atoms beyond the defect's first neighbours at charge 0, in a trap that the film has anyway or that the defect made.", "At 2 of the 6 sites it lies above the conduction edge, so charge 0 is at best metastable.", "At 1 of the 6 sites the spin changes on the atoms beside the Cl, and hardly on the Cl itself."]}, {"charges": "0/−1", "above_valence_edge_in_hse06_ev": {"mean": 4.11, "standard_deviation": 0.39, "sites": 6}, "below_conduction_edge_in_hse06_ev": {"mean": 0.46, "standard_deviation": 0.34, "sites": 6}, "above_valence_edge_by_site_in_hse06_ev": [3.58, 4.16, 4.58, 4.39, 4.21, 3.72], "above_valence_edge_where_all_carriers_are_on_or_beside_the_defect_in_hse06_ev": {"mean": 3.58, "sites": 1}, "above_valence_edge_in_r2scan_ev": {"mean": 3.52, "standard_deviation": 0.35, "sites": 6}, "notes_on_hse06": ["At 5 of the 6 sites a carrier lies mainly on the film's atoms beyond the defect's first neighbours at charge 0 and −1, in a trap that the film has anyway or that the defect made.", "At 1 of the 6 sites the spin changes on the atoms beside the Cl, and hardly on the Cl itself."]}, {"charges": "+1/−1", "above_valence_edge_in_hse06_ev": {"mean": 4.25, "standard_deviation": 0.38, "sites": 6}, "below_conduction_edge_in_hse06_ev": {"mean": 0.32, "standard_deviation": 0.3, "sites": 6}, "above_valence_edge_by_site_in_hse06_ev": [3.76, 4.47, 4.63, 4.54, 4.28, 3.81], "above_valence_edge_where_all_carriers_are_on_or_beside_the_defect_in_hse06_ev": {"mean": 3.76, "sites": 1}, "above_valence_edge_in_r2scan_ev": {"mean": 3.59, "standard_deviation": 0.35, "sites": 6}, "notes_on_hse06": ["At 5 of the 6 sites a carrier lies mainly on the film's atoms beyond the defect's first neighbours at charge −1, in a trap that the film has anyway or that the defect made."]}], "vertical_levels": [{"from_charge": "0", "to_charge": "+1", "above_valence_edge_in_hse06_ev": {"mean": 1.88, "sites": 1}, "below_conduction_edge_in_hse06_ev": {"mean": 2.79, "sites": 1}, "above_valence_edge_by_site_in_hse06_ev": [1.88, null, null, null, null, null], "notes_on_hse06": ["At 5 of the 6 sites there is no value, as a carrier lay away from the defect, the orbital nearest the gap wasn't the defect's, the changed state wasn't found on it, or a calculation failed. The mean leaves such sites out."]}], "u_by_charge_in_hse06_ev": {"0": {"mean": -0.37, "sites": 1}}, "states_in_hse06": [{"charge": "+1", "sites_where_it_is_the_lowest_of_the_charges_tried_somewhere_in_the_gap": 6, "sites_by_unpaired_electrons": {"0": 6}, "bonds_of_the_added_Cl": {"Al": {"mean_number": 2.8, "mean_length_angstrom": 2.31}}, "formation_energy_in_hse06_ev": {"mean": 1.65, "standard_deviation": 0.8, "sites": 6}, "formation_energy_in_r2scan_ev": {"mean": 2.41, "standard_deviation": 0.82, "sites": 6}}, {"charge": "0", "sites_by_where_its_carriers_lie": {"some trapped elsewhere in the film": 5, "on or beside the defect": 1}, "sites_where_it_is_the_lowest_of_the_charges_tried_somewhere_in_the_gap": 0, "sites_by_unpaired_electrons": {"1": 6}, "sites_by_element_with_most_spin": {"Al": 6}, "the_guests_spin_and_bonds_are_of": "the 1 of these sites with no carrier elsewhere", "spin_on_the_added_Cl_where_the_state_has_unpaired_electrons": {"mean": 0.05, "sites": 1}, "bonds_of_the_added_Cl": {"Al": {"mean_number": 4.0, "mean_length_angstrom": 2.33}}, "formation_energy_in_hse06_ev": {"mean": 6.04, "standard_deviation": 0.75, "sites": 6}, "formation_energy_in_r2scan_ev": {"mean": 6.08, "standard_deviation": 0.76, "sites": 6}}, {"charge": "−1", "sites_by_where_its_carriers_lie": {"some trapped elsewhere in the film": 5, "on or beside the defect": 1}, "sites_where_it_is_the_lowest_of_the_charges_tried_somewhere_in_the_gap": 6, "sites_by_unpaired_electrons": {"0": 6}, "the_guests_spin_and_bonds_are_of": "the 1 of these sites with no carrier elsewhere", "bonds_of_the_added_Cl": {"Al": {"mean_number": 3.0, "mean_length_angstrom": 2.36}}, "formation_energy_in_hse06_ev": {"mean": 10.15, "standard_deviation": 0.72, "sites": 6}, "formation_energy_in_r2scan_ev": {"mean": 9.6, "standard_deviation": 0.7, "sites": 6}}], "film": {"cells": 6, "atoms_in_a_cell": {"Al": 48, "N": 16, "O": 48}, "atoms_of_all_its_cells_by_number_of_bonds_in_r2scan": {"Al": {"4": 186, "5": 93, "6": 9}, "N": {"3": 4, "4": 92}, "O": {"2": 8, "3": 255, "4": 25}}, "density_in_r2scan_rvv10_g_per_cm3": 3.16, "static_dielectric_constant_in_r2scan": 9.03, "electronic_dielectric_constant_in_r2scan": 3.19, "gap_in_hse06_ev": 4.57, "gap_in_r2scan_ev": 3.68, "cells_found_to_trap_one_hole_stably_with_nothing_added_in_hse06": "6 of 6", "level_of_that_hole_above_valence_edge_in_hse06_ev": {"mean": 0.97, "standard_deviation": 0.38, "sites": 6}, "cells_found_to_trap_one_electron_stably_with_nothing_added_in_hse06": "0 of 6"}, "run_times": ["a batch of r²SCAN relaxations in our DFT code, 80 runs (112 atoms): 11 to 536 s each on 16 vCPUs (AMD EPYC, Intel Xeon).", "a batch of r²SCAN single points in our DFT code, 6 runs (112 atoms): 9 to 14 s each on 16 vCPUs (AMD EPYC).", "a batch of HSE06 relaxations in our DFT code, 32 runs (2 to 112 atoms): 10 to 679 s each on 16 vCPUs (AMD EPYC).", "a batch of HSE06 single points in our DFT code, 7 runs (112 atoms): 21 to 67 s each on 16 vCPUs (AMD EPYC)."]}